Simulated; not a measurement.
{"formula": "W3Se2S4", "space_group": "P3m1", "property": "refractive index and optical absorption", "method": {"name": "r²SCAN+rVV10 by independent particles, moved to HSE06's gap, without excitons, local fields, phonons or spin–orbit coupling", "program": "dft", "known_error": "In our tests on 54 crystals with direct gaps over 1.2 eV, it missed the refractive index measured below the gap by 3% on average, while Abbe numbers were about a quarter too high, and absorption near the edge was often only half the measured."}, "notes": ["Local fields would lower the index and the absorption most for light polarised perpendicular to its layers. In our tests on four layered semiconductors, that index less the one within the layers was 0.2 to 0.6 too high, so a large birefringence may be half the real one, and a small one many times too small or of the wrong sign. If p, d or f levels of W form a band edge, spin–orbit coupling mixes them, which can brighten a weak or forbidden transition, though not one that parity forbids, and can shrink the spread between polarisations.", "The onsets share the error of HSE06's gap. In our tests on 150 semiconductors to which it gave 1 to 4 eV, HSE06 missed the measured gap by 0.3 eV on average, and was up to about 1 eV too narrow in ionic ones.", "The remaining notes are on the crystal's structure and ground state.", "With spin–orbit coupling a gap in r²SCAN+rVV10 is usually too narrow, so it needn't be nearer the real one than the gap without."], "caution": "Some of these results are doubtful; see the notes after them.", "values": {"refractive_index_at_long_wavelengths": 3.32, "electronic_permittivity": 11.0, "refractive_index_at_589_nm": 4.13, "refractive_index_at_589_nm_by_polarisation": {"across c": 4.58, "along c": 3.02}, "birefringence_at_long_wavelengths": 0.719, "birefringence_at_589_nm": 1.565, "abbe_number": null, "onset_of_direct_absorption_at_1_per_μm_eV": 2.05, "onset_above_band_gap_eV": 0.68, "onset_of_direct_absorption_at_10_per_μm_eV": 2.35, "direct_absorption_at_589_nm_per_μm": 4.4, "efficiency_of_an_ideal_solar_cell_0.5_μm_thick_by_direct_absorption_percent": 13.9}, "structure": {"cell": {"a": 3.21, "c": 19.662}, "sites": [["W", "1a", 0, 0, 0], ["W", "1a", 0, 0, 0.3569], ["W", "1b", "1/3", "2/3", 0.6729], ["Se", "1b", "1/3", "2/3", 0.0864], ["Se", "1b", "1/3", "2/3", 0.9136], ["S", "1a", 0, 0, 0.5941], ["S", "1a", 0, 0, 0.7517], ["S", "1b", "1/3", "2/3", 0.2781], ["S", "1b", "1/3", "2/3", 0.4357]], "relaxed_in": "r²SCAN+rVV10", "starting_structure": "a calculated one from the Alexandria database"}, "ground_state": {"method": "r²SCAN+rVV10", "program": "dft", "energy_above_hull_meV_per_atom": 20, "magnetic_order": "none"}, "notes_on_the_results": {"notes": ["Every transition is moved up by 0.30 eV, which makes the least direct gap 1.37 eV, as in HSE06. That is also its band gap.", "The transition across r²SCAN+rVV10's least direct gap, at H, is weak: its Kane energy 2|p|²/m is 0.02 eV, as a mean over polarisations (0.03 across c and 0.00 along c). That is summed over the 2 transitions within about 0.03 eV of the lowest. The first transition at that point whose mean Kane energy is 1 eV or more lies 0.70 eV higher.", "Direct absorption that is under 1 per μm, but can still matter in a thick piece, begins at the least direct gap of 1.37 eV.", "Some polarisation reaches 1 per μm at 2.05 eV, and at 2.62 eV all of them do, a spread of 0.58 eV. By axis, it is first reached at 2.05 eV across c and 2.62 eV along c.", "Up to 8 eV, the mean ε₂, smoothed, has peaks of 13 at 3.5 eV and 12 at 5.9 eV.", "Light of 589 nm lies above the direct gap, so the index there is the real part of a complex one, which we haven't tested and which can change fast with the wavelength. The mean index rises by 0.3465 from 656 to 486 nm, for an Abbe number of 9.0, which doesn't count, since the crystal absorbs at or near those wavelengths.", "Sunlight (AM1.5G) offers 34.0 mA/cm² above the band gap of 1.37 eV, of which a film 500 nm thick on a mirror, with no reflection at its front, absorbs 14.4. With only the radiative loss of a perfect absorber with that gap, a film's efficiency would be 13.9%.", "Spin–orbit coupling, which is left out, narrows the least direct gap by 0.30 eV, and may move the onsets by as much. The absorption at 589 nm could then be much stronger. A solar cell's efficiency could be far from this one.", "The remaining notes are on the crystal's structure and ground state.", "At its size, the gap in r²SCAN+rVV10 is typically 20 to 40% too narrow, by our tests, and can be under half the real one."]}, "run_times": {"this_property": ["HSE06 single point with band energies (9 atoms, 144 k-points, bands at 3 k-points): 53 s on 16 vCPUs (AMD EPYC).", "r²SCAN+rVV10 single point with independent-particle optics, 2 runs (9 atoms, 144 k-points): 28 s (1 k-point for the optics, 29 empty bands) and 3.9 min (50 empty bands) on 4 vCPUs (AMD EPYC).", "Together these used 32 vCPU-minutes."]}}